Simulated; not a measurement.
{"formula": "C12H8O3S", "space_group": "P-1", "property": "electric field gradients and quadrupole couplings", "method": {"name": "r²SCAN+rVV10", "program": "dft", "known_error": "In our tests on 74 crystals, 83 quadrupole couplings of various elements lay typically 10% from the measured ones, and within 25% four times in five, though small ones can be far off."}, "notes": ["The gradients are for atoms at rest. Vzz is the tensor's principal value of largest size. A coupling is the size of eQVzz/h, for the isotope's tabulated quadrupole moment Q (Stone, IAEA, INDC(NDS)-0833, 2021). A site's number counts its element's sites in the structure's order.", "Our tests had no ²H. Where water or a CH₃, NH₃ or NH₄ group turns, a measured coupling is an average, and can be far smaller.", "The remaining notes are on the crystal's structure and ground state.", "In a crystal of molecules, the gap in r²SCAN+rVV10 was typically 35 to 45% narrower than by G₀W₀ in our tests."], "values": {"sites": {"C1": {"Vzz_1e21_V_per_m2": 2.86, "asymmetry": 0.1}, "C2": {"Vzz_1e21_V_per_m2": 3.43, "asymmetry": 0.04}, "C3": {"Vzz_1e21_V_per_m2": 2.92, "asymmetry": 0.35}, "C4": {"Vzz_1e21_V_per_m2": 2.29, "asymmetry": 0.42}, "C5": {"Vzz_1e21_V_per_m2": -1.35, "asymmetry": 0.52}, "C6": {"Vzz_1e21_V_per_m2": -3.43, "asymmetry": 0.47}, "C7": {"Vzz_1e21_V_per_m2": -1.36, "asymmetry": 0.48}, "C8": {"Vzz_1e21_V_per_m2": -3.45, "asymmetry": 0.5}, "C9": {"Vzz_1e21_V_per_m2": 2.79, "asymmetry": 0.33}, "C10": {"Vzz_1e21_V_per_m2": 2.56, "asymmetry": 0.38}, "C11": {"Vzz_1e21_V_per_m2": 2.78, "asymmetry": 0.06}, "C12": {"Vzz_1e21_V_per_m2": 3.37, "asymmetry": 0.02}, "H1": {"Vzz_1e21_V_per_m2": 2.85, "asymmetry": 0.06, "isotope": "2H", "quadrupole_coupling_size_MHz": 0.197, "highest_NQR_line_MHz": 0.151}, "H2": {"Vzz_1e21_V_per_m2": 2.77, "asymmetry": 0.06, "isotope": "2H", "quadrupole_coupling_size_MHz": 0.191, "highest_NQR_line_MHz": 0.146}, "H3": {"Vzz_1e21_V_per_m2": 2.84, "asymmetry": 0.07, "isotope": "2H", "quadrupole_coupling_size_MHz": 0.197, "highest_NQR_line_MHz": 0.151}, "H4": {"Vzz_1e21_V_per_m2": 2.85, "asymmetry": 0.07, "isotope": "2H", "quadrupole_coupling_size_MHz": 0.197, "highest_NQR_line_MHz": 0.151}, "H5": {"Vzz_1e21_V_per_m2": 2.86, "asymmetry": 0.08, "isotope": "2H", "quadrupole_coupling_size_MHz": 0.198, "highest_NQR_line_MHz": 0.152}, "H6": {"Vzz_1e21_V_per_m2": 2.87, "asymmetry": 0.05, "isotope": "2H", "quadrupole_coupling_size_MHz": 0.198, "highest_NQR_line_MHz": 0.151}, "H7": {"Vzz_1e21_V_per_m2": 2.8, "asymmetry": 0.07, "isotope": "2H", "quadrupole_coupling_size_MHz": 0.193, "highest_NQR_line_MHz": 0.148}, "H8": {"Vzz_1e21_V_per_m2": 2.87, "asymmetry": 0.04, "isotope": "2H", "quadrupole_coupling_size_MHz": 0.198, "highest_NQR_line_MHz": 0.151}, "O1": {"Vzz_1e21_V_per_m2": 12.3, "asymmetry": 0.07, "Vzz_axis": "towards a neighbouring S", "isotope": "17O", "quadrupole_coupling_size_MHz": 7.61, "highest_NQR_line_MHz": 2.28}, "O2": {"Vzz_1e21_V_per_m2": 16.8, "asymmetry": 0.39, "Vzz_axis": "at 28° to its shortest bond (to C)", "isotope": "17O", "quadrupole_coupling_size_MHz": 10.4, "highest_NQR_line_MHz": 3.03}, "O3": {"Vzz_1e21_V_per_m2": 12.1, "asymmetry": 0.04, "Vzz_axis": "towards a neighbouring S", "isotope": "17O", "quadrupole_coupling_size_MHz": 7.48, "highest_NQR_line_MHz": 2.24}, "S": {"Vzz_1e21_V_per_m2": -0.86, "asymmetry": 0.77, "isotope": "33S", "quadrupole_coupling_size_MHz": 1.45, "highest_NQR_line_MHz": 0.793}}}, "structure": {"cell": {"a": 7.065, "b": 7.848, "c": 8.849, "alpha": 102.29, "beta": 97.36, "gamma": 94.03}, "sites": [["C", "2i", 0.1357, 0.3817, 0.2417], ["C", "2i", 0.1434, 0.2332, 0.305], ["C", "2i", 0.1758, 0.3731, 0.0917], ["C", "2i", 0.1912, 0.0779, 0.2187], ["C", "2i", 0.2241, 0.2164, 0.0034], ["C", "2i", 0.2331, 0.0692, 0.0677], ["C", "2i", 0.299, 0.9931, 0.7459], ["C", "2i", 0.3055, 0.8735, 0.8417], ["C", "2i", 0.3176, 0.9377, 0.5881], ["C", "2i", 0.3359, 0.7005, 0.7812], ["C", "2i", 0.3444, 0.7652, 0.5272], ["C", "2i", 0.3543, 0.647, 0.6252], ["H", "2i", 0.0938, 0.5021, 0.3077], ["H", "2i", 0.1083, 0.2389, 0.4218], ["H", "2i", 0.1714, 0.4878, 0.0418], ["H", "2i", 0.1936, 0.9592, 0.2627], ["H", "2i", 0.3124, 0.0327, 0.5155], ["H", "2i", 0.3448, 0.6104, 0.8584], ["H", "2i", 0.3604, 0.7234, 0.4049], ["H", "2i", 0.3755, 0.5112, 0.58], ["O", "2i", 0.1114, 0.2642, 0.7231], ["O", "2i", 0.2812, 0.9108, 0.9949], ["O", "2i", 0.4558, 0.3171, 0.8233], ["S", "2i", 0.2746, 0.2145, 0.815]], "relaxed_in": "r²SCAN+rVV10", "starting_structure": "a measured one from the Crystallography Open Database"}, "ground_state": {"method": "r²SCAN+rVV10", "program": "dft", "energy_above_hull_meV_per_atom": 269, "magnetic_order": "none"}, "notes_on_the_results": {"notes": ["By Löwdin's projections, O1's p orbital along the axis of Vzz holds 1.45 electrons, and the two across it 1.76 each on average; O2's p orbital along the axis of Vzz holds 1.25 electrons, and the two across it 1.71 each on average; O3's p orbital along the axis of Vzz holds 1.45 electrons, and the two across it 1.75 each on average. These counts move charge from anions to cations, so they compare only between sites with like neighbours, and to about 0.03 electron. In our tests such counts followed large changes of a gradient, but not always those of about 10%."]}, "run_times": {"this_property": ["r²SCAN+rVV10 single point with electric field gradients (48 atoms, 96 k-points): 22 s on 16 vCPUs (AMD EPYC).", "r²SCAN+rVV10 single point (48 atoms, 96 k-points): 38 s on 16 vCPUs (AMD EPYC).", "Together these used 16 vCPU-minutes."]}}